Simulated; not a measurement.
{"formula": "KSn4(PO4)3", "space_group": "R3c", "property": "electronic permittivity and Born charges", "method": {"name": "HSE06 perturbation theory, with the ions held, on the structure from r²SCAN", "program": "dft", "known_error": "In our tests of HSE06 on 19 crystals without moments, the electronic permittivity was typically 2% from the measured one, and at worst 35% too low."}, "notes": ["The indices and the reflectance, at normal incidence, hold well below the gap and above the vibrations, and the polarisability is by Clausius and Mossotti's relation. A single permittivity is a mean over directions, and the single index and the reflectance follow from the mean electronic permittivity. The principal indices are listed lowest first, and the birefringence is their spread.", "Tensors have x along a and y in the plane of a and b, and a Born tensor is that of the atom at its site's listed position, with a row for each direction of the field. An element's sites are numbered in the structure's order.", "The structure's stability wasn't tested in HSE06.", "The values leave out spin–orbit coupling.", "The remaining notes are on the crystal's structure and ground state.", "The gap in r²SCAN is typically 20 to 30% too narrow, by our tests."], "structure": {"cell": {"a": 9.829, "c": 24.57}, "sites": [["K", "6a", 0, 0, -0.0007], ["Sn", "6a", 0, 0, 0.1492], ["Sn", "18b", 0.1593, 0.409, 0.453], ["P", "18b", 0.005, 0.4703, 0.2494], ["O", "18b", 0.0114, 0.4681, 0.6932], ["O", "18b", 0.0381, 0.2504, 0.9137], ["O", "18b", 0.1119, 0.3712, 0.1266], ["O", "18b", 0.1673, 0.4907, 0.2634]], "relaxed_in": "r²SCAN", "starting_structure": "a measured one from the Crystallography Open Database"}, "values": {"electronic_permittivity": 3.19, "refractive_index": 1.79, "principal_refractive_indices": [1.78, 1.791, 1.791], "birefringence": 0.011, "reflectance_below_the_gap": 0.08, "electronic_polarisability_Å3_per_formula_unit": 34.6, "electronic_permittivity_tensor": [[3.21, 0, 0], [0, 3.21, 0], [0, 0, 3.17]], "born_charges_e": [{"site": "K", "mean": 1.2, "tensor": [[1.22, -0.03, 0], [0.03, 1.22, 0], [0, 0, 1.16]]}, {"site": "Sn1", "mean": 2.65, "tensor": [[2.43, -0.26, 0], [0.26, 2.43, 0], [0, 0, 3.1]]}, {"site": "Sn2", "mean": 2.77, "tensor": [[2.59, 0.18, -0.29], [0.06, 3.19, -0.25], [0.2, -0.24, 2.54]]}, {"site": "P", "mean": 3.94, "tensor": [[3.94, -0.46, -0.3], [0.6, 3.95, 1.12], [0.59, -0.68, 3.92]]}, {"site": "O1", "mean": -1.97, "tensor": [[-1.41, -0.07, -0.56], [0.15, -1.12, -0.2], [-0.36, -0.42, -3.4]]}, {"site": "O2", "mean": -2.01, "tensor": [[-2.88, -1.02, -0.33], [-1.33, -1.87, -0.2], [-0.52, -0.53, -1.29]]}, {"site": "O3", "mean": -2.04, "tensor": [[-3.41, 0.44, 0.84], [0.61, -1.29, -0.15], [0.4, -0.24, -1.43]]}, {"site": "O4", "mean": -1.96, "tensor": [[-2.49, -0.55, -0.7], [-0.76, -1.65, -0.81], [-0.94, -0.52, -1.75]]}]}, "ground_state": {"method": "r²SCAN", "program": "dft", "energy_above_hull_meV_per_atom": 0, "magnetic_order": "none"}, "run_times": {"this_property": ["HSE06 single point (40 atoms, 9 k-points): 47 s on 16 vCPUs (Intel Xeon).", "HSE06 DFPT permittivity and Born charges with their ground state (40 atoms, 9 k-points, further k-points of its own for the field's response): 3.3 min on 32 vCPUs (Intel Xeon).", "Together these used 2.0 vCPU-hours."]}}